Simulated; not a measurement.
{"formula": "Rb3Cu5O4", "space_group": "P2_1/c", "property": "Bader charges", "method": {"name": "r²SCAN, with Bader's analysis of the density", "program": "our DFT code", "known_error": "In our tests on over 100 crystals, our DFT code's and VASP's mean charges of an element differed by 0.01 e in the median, and by about 0.3 e at most, in perchlorates, where our DFT code's match a calculation with all the electrons."}, "notes": ["Sites are numbered by element in the order of the structure's list, and are given only where an element's atoms differ by 0.05 e or more.", "A Bader charge is not an oxidation state: in a salt it's usually smaller, and in an alloy it also counts how the atoms share the space.", "Our own script averages the atoms' charges, and gives any maximum of the density on a bond between two like atoms of a non-metal or metalloid to those atoms.", "The remaining notes are on the crystal's structure and ground state.", "r²SCAN puts Cu's and Ag's filled d levels too high, so such a compound's gap is typically 0.8 to 1.5 eV too narrow, and can close."], "structure": {"cell": {"a": 9.871, "b": 7.352, "c": 14.33, "beta": 106.63}, "sites": [["Rb", "4e", 0.1016, 0.1654, 0.0923], ["Rb", "4e", 0.2714, 0.7154, 0.0821], ["Rb", "4e", 0.3245, 0.0856, 0.8936], ["Cu", "4e", 0.0631, 0.6725, 0.7425], ["Cu", "4e", 0.0655, 0.0807, 0.3779], ["Cu", "4e", 0.2992, 0.5577, 0.8647], ["Cu", "4e", 0.4318, 0.0503, 0.234], ["Cu", "4e", 0.461, 0.198, 0.6208], ["O", "4e", 0.0048, 0.1912, 0.8882], ["O", "4e", 0.1326, 0.6528, 0.8758], ["O", "4e", 0.3934, 0.0719, 0.1029], ["O", "4e", 0.4707, 0.0363, 0.3661]], "relaxed_in": "r²SCAN", "starting_structure": "a calculated one from the Materials Project"}, "values": {"mean_charges_e": {"Rb": 0.82, "Cu": 0.45, "O": -1.18}, "charges_of_unlike_sites_e": {"O1": -1.21, "O2": -1.16, "O3": -1.21, "O4": -1.15}, "mean_basin_volumes_Å3": {"Rb": 28.1, "Cu": 20.6, "O": 15.2}}, "ground_state": {"method": "r²SCAN", "program": "our DFT code", "energy_above_hull_meV_per_atom": 0, "magnetic_order": "none"}, "run_times": {"this_property": ["Our DFT code, r²SCAN single point with Bader charges (48 atoms, 36 k-points): 48 s on 16 vCPUs (AMD EPYC)."]}}